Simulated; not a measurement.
{"formula": "C6H7NS", "space_group": "Pc", "property": "lattice thermal conductivity", "of": {"temperature_K": 300}, "method": {"name": "the phonons' Boltzmann equation with three-phonon, four-phonon and isotope scattering, and wave-like tunnelling between branches, on forces from r²SCAN+rVV10", "program": "The DFT code, phono3py 4.13 and FourPhonon 1.3, with our own scripts for the force constants", "known_error": "In our tests near 300 K, some in PBEsol, crystals that were too anharmonic for this method or had imaginary modes came out at 0.3 to 4 times the measured value."}, "notes": ["Wavevectors q are in the reciprocal axes of the conventional cell.", "The remaining notes are on the crystal's structure and ground state.", "In a crystal of molecules, the gap in r²SCAN+rVV10 was typically 35 to 45% narrower than by G₀W₀ in our tests."], "caution": "Some of these results are doubtful; see the notes after them.", "values": {"conductivity_W_per_m_K": null}, "structure": {"cell": {"a": 7.101, "b": 5.887, "c": 7.346, "beta": 105.24}, "sites": [["C", "2a", 0, 0.0612, 0], ["C", "2a", 0.0396, 0.4242, 0.8631], ["C", "2a", 0.1225, 0.2402, 0.9777], ["C", "2a", 0.7225, 0.2541, 0.8033], ["C", "2a", 0.8016, 0.068, 0.9135], ["C", "2a", 0.8405, 0.4321, 0.7766], ["H", "2a", 0.06, 0.0831, 0.5879], ["H", "2a", 0.1318, 0.4367, 0.3416], ["H", "2a", 0.458, 0.1159, 0.6493], ["H", "2a", 0.466, 0.4119, 0.6509], ["H", "2a", 0.4492, 0.2621, 0.8431], ["H", "2a", 0.7077, 0.0706, 0.4319], ["H", "2a", 0.779, 0.4231, 0.1898], ["N", "2a", 0.5124, 0.2629, 0.7263], ["S", "2a", 0.3732, 0.2348, 0.0926]], "relaxed_in": "r²SCAN+rVV10", "starting_structure": "a measured one from the Crystallography Open Database"}, "ground_state": {"method": "r²SCAN+rVV10", "program": "dft", "energy_above_hull_meV_per_atom": 145, "magnetic_order": "none"}, "notes_on_the_results": {"notes": ["The conductivity isn't settled, since the calculation gives its phonons a mean width of 10.6% of their frequencies, which is too wide for the method, whose limit is 8%. That width may be the method's error, since the crystal has stiff bonds, with phonons up to 3172 cm⁻¹, and where such bonds swing, as in a molecular ion, this method can overstate four-phonon scattering. Without four-phonon scattering, whose calculated rates are unsure once they are so high, the mean width would be 2.0%. The fitted force constants give no imaginary phonon.", "Much of the heat would pass by tunnelling between modes, which this method overestimates in a crystal of weakly bound layers, chains or molecules. The solution itself came to 2.15 W/(m K), as a mean over directions. That and the figures below may be far off, and count as no values. In our tests, crystals that were too anharmonic mostly came out at 0.4 to 0.9 times their measured conductivities, but CuI at 4 times. The force constants were fitted to the forces in 142 randomly displaced supercells, with Born charges found by perturbation theory with r²SCAN.", "By direction, the solution came to 2.49 W/(m K) along a, 2.65 along b and 1.10 along c, and its principal values are 1.08, 2.65 and 2.73. The lowest lies 7° from c. The lowest isn't settled, since much of it is tunnelling between modes, which this method overestimates across weakly bound layers or chains. The middle principal value, 2.65, may be too high, since 68% of it is tunnelling between modes, which this method overestimates across weakly bound chains or molecules.", "The heat capacity is 1.48 MJ/(m³ K). In displacements as large as classical thermal motion's, the cubic forces are 12% of the harmonic ones. The strongest bonds set that figure, which says little of a loosely held atom. Over all the modes, most of which carry little heat, the phonons' widths are on average 10.6% of their frequencies, and would be 2.0% without four-phonon scattering. Four-phonon collisions make 27% of the scattering of those that carry the heat.", "Half of the heat is carried by phonons below 60 cm⁻¹, and nine tenths below 287, in a spectrum that reaches 3172 and whose widest gap runs from 1634 to 2560. Half is carried by free paths of over 4.8 nm, in modes that hold 3.2% of the heat capacity. Half is carried by phonons that are faster than 2.4 km/s, and half by those that live longer than 2.3 ps. These medians follow whichever modes still carry the heat, so more scattering can raise them.", "By frequency, in steps of 50 cm⁻¹ from zero, the shares of the heat are 38, 27, 8, 12, 3, 5 and 5%, with 3% above 350. By branch, counted from the lowest at each wavevector, the first 6 carry 15, 18, 17, 8, 4 and 1%, and the other 84 together 36%.", "These are the 8 modes with the largest shares of the heat on this mesh of 175 wavevectors, each with its number of equivalent wavevectors, its frequency, speed and lifetime, and their joint share: branch 3 at q = (1/5, 0, −1/5), ×2, 42 cm⁻¹, 5.2 km/s, 7.0 ps, 5.8%; branch 3 at q = (1/5, 1/7, −1/5), ×4, 55 cm⁻¹, 4.1 km/s, 4.2 ps, 3.7%; branch 2 at q = (1/5, 1/7, 0), ×4, 37 cm⁻¹, 3.1 km/s, 4.8 ps, 2.3%; branch 2 at q = (1/5, 1/7, −1/5), ×4, 37 cm⁻¹, 2.6 km/s, 6.6 ps, 2.3%; branch 1 at q = (1/5, 1/7, 0), ×4, 22 cm⁻¹, 1.9 km/s, 11 ps, 2.0%; branch 2 at q = (0, 0, 1/5), ×2, 20 cm⁻¹, 2.1 km/s, 12 ps, 1.6%; branch 2 at q = (0, 1/7, 1/5), ×4, 26 cm⁻¹, 2.4 km/s, 4.7 ps, 1.4%; branch 5 at q = (0, 1/7, 2/5), ×4, 77 cm⁻¹, 3.7 km/s, 2.5 ps, 1.4%. The modes nearest Γ also stand for the longer waves that the mesh misses, so their shares, and those of the lowest frequencies, depend on the mesh. The four-phonon rates are sampled at random, so the lifetime and share of a mode that is scattered mostly that way can be far off.", "It would be 35% higher without four-phonon scattering, the same with one isotope of each element, and the same by relaxation times, which treat every collision as resisting the flow. Tunnelling between modes gives 54% of it, or 1.2 W/(m K), which is left out of the shares of the heat above. Our own correction for the longest sound waves, which phono3py's mesh samples poorly, gives 6% of the conductivity. In grains of 100 nm, whose walls scatter every phonon, it is 2.07 W/(m K), or 96% as much. That includes 1.2 W/(m K) of tunnelling, which was calculated again with the walls' scattering added to the modes' widths. Of the heat in those grains, tunnelling aside, half is carried below 64 cm⁻¹ and nine tenths below 290, and the lowest three branches carry 47%. Tunnelling isn't calculated again for the mean values without four-phonon scattering and with one isotope of each element, but is held at 1.2 W/(m K).", "By the fitted force constants, the lowest optical mode at Γ is 58 cm⁻¹, moving the atoms mostly along b, with 48% of its kinetic energy on S, 23% on C and 20% on N; and the lowest mode of the waves that double the cell, at q = (1/2, 0, 0), is 28 cm⁻¹, moving the atoms mostly along c, with 52% of its kinetic energy on S, 22% on N and 19% on C. Under 40 cm⁻¹ the fit can be off by tens of cm⁻¹, and can hide a weak instability. A mode can be low because its atoms are heavy, so these shares needn't show which atom is held most loosely.", "At 300 K its phonons are strongly damped. Heat then also shifts their frequencies, which is left out, and can change the value by a third or more. The widths and the four-phonon share may be too high, and the conductivity too low, since the crystal has stiff bonds, with phonons up to 3172 cm⁻¹, and where such bonds swing, as in a molecular ion, this method can overstate four-phonon scattering. Hydrogen's zero-point motion is large, and its effect on the force constants is left out. In our test, r²SCAN gave LiH 1.5 times its measured conductivity, and NaH 3 times a pressed pellet's.", "In its harmonic spectrum, by frozen waves, a mode at Γ or on the zone's boundary is too soft, beside the calculation's noise, to be sure of its frequency or that it's real.", "The remaining notes are on the crystal's structure and ground state.", "Its volume ends 5% smaller than in the measured structure from which it began. The calculation leaves out thermal and zero-point expansion.", "Another structure of this formula, in space group P2_1/c, made of separate C₆H₇NS molecules whose atoms are bonded differently, lies 8 meV per atom below the crystal."]}, "run_times": {"this_property": ["Drawing of randomly displaced supercells: 11 s on 4 vCPUs (Intel Xeon).", "r²SCAN+rVV10 single point, 146 runs: from 4 s (90 atoms, 4 k-points) to 21 s (150 atoms, 4 k-points) on 16 vCPUs, summing to 22 min.", "r²SCAN DFPT permittivity and Born charges with their ground state (30 atoms, 54 k-points, further k-points of its own for the field's response): 25 s on 16 vCPUs (Intel Xeon).", "phono3py and FourPhonon, phonon Boltzmann transport with three-phonon scattering and randomly sampled four-phonon processes, after a fit of force constants to given forces (30 atoms, 175 three-phonon q-points): 25 min on 32 vCPUs (AMD EPYC).", "Together these used 20 vCPU-hours."]}}